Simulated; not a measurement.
{"formula": "Ba3Zr2S7", "space_group": "P4_2/mnm", "property": "relaxed structure and ground state", "method": {"name": "SCAN", "program": "VASP 6.6.1", "in_general": "The crystal is relaxed with density functional theory in VASP, a plane-wave PAW code, using SCAN, a meta-GGA functional, with spin. DFT starts from a learned potential's guess (PET-MAD or PET-OMat) where that lies near the starting structure, and from the starting structure too where the guess goes far. A few collinear magnetic orders are tried wherever a moment survives, and the relaxation keeps the starting symmetry unless such an order lowers it. All this is at 0 K, for perfectly ordered crystals, without zero-point energy, spin–orbit coupling, a Hubbard U or long-range dispersion forces. VASP gives the energies, forces and stresses, and our own optimiser moves the atoms and the cell, with the stress corrected for the finite cutoff."}, "structure": {"cell": {"a": 7.12, "c": 25.448}, "sites": [["Ba", "4f", 0.2455, 0.2455, 0], ["Ba", "8j", 0.2635, 0.2635, 0.1815], ["Zr", "8j", 0.2507, 0.2507, 0.4003], ["S", "4e", 0, 0, 0.1116], ["S", "4e", 0, 0, 0.4175], ["S", "4g", 0.208, 0.792, 0], ["S", "8h", 0, 0.5, 0.0959], ["S", "8j", 0.2169, 0.2169, 0.3022]], "relaxed_in": "SCAN", "starting_structure": "a measured one from the Crystallography Open Database", "before_relaxation": {"space_group": "P4_2/mnm", "cell": {"a": 7.057, "c": 25.371}, "sites": [["Ba", "4f", 0.2462, 0.2462, 0], ["Ba", "8j", 0.2605, 0.2605, 0.1815], ["Zr", "8j", 0.2503, 0.2503, 0.4002], ["S", "4e", 0, 0, 0.1089], ["S", "4e", 0, 0, 0.4159], ["S", "4g", 0.2141, 0.7859, 0], ["S", "8h", 0, 0.5, 0.0955], ["S", "8j", 0.2218, 0.2218, 0.302]]}}, "values": {"volume_Å3_per_atom": 26.88, "density_g_per_cm3": 4.22, "formation_energy_eV_per_atom": -2.203, "band_gap_eV": 1.13, "least_direct_gap_eV": 1.21, "magnetic_order": "none"}, "measured": ["Measured at 153 K: a = 7.057 Å and c = 25.371 Å (Hung et al., Acta Crystallographica C, 1997; COD 2006288). The relaxed volume is 2.1% larger. In the measured cell, the relaxed fractional coordinates put every atom within 0.07 Å of its measured place."], "notes_on_the_results": {"notes": ["Relaxed Ba₃Zr₂S₇: space group P4_2/mnm, 48 atoms in the primitive cell, 26.88 Å³ per atom, 4.22 g/cm³", "Neighbours: Ba1 has 12 S at 3.24 to 3.90 Å [BaS₁₂ cuboctahedron]. Ba2 has 9 S (7 at 3.11 to 3.47 and 2 at 3.92 Å). Zr has 6 S at 2.52 to 2.57 Å [ZrS₆ octahedron]. S1 and S3 have 2 Zr at 2.53 to 2.57 Å (161 to 166° apart) and 4 Ba (2 at 3.19 to 3.24 and 2 at 3.76 to 3.90 Å). S2 and S4 have 2 Zr at 2.52 to 2.56 Å (160 to 176° apart) and 4 Ba at 3.31 to 3.51 Å. S5 has 1 Zr at 2.52 Å and 5 Ba (1 at 3.11, 2 at 3.26 and 2 at 3.92 Å).", "Formation energy: −2.203 eV per atom, from bcc Ba (space group Im-3m), ω-Zr (space group P6/mmm; SCAN puts this form 15 meV per atom lower than hcp Zr) and orthorhombic S₈ (space group Fddd).", "Magnetism: no moments survive from a start with parallel spins.", "Band gap (SCAN): 1.13 eV, indirect, from M to Γ. The least direct gap is 1.21 eV, at Γ."]}, "run_times": {"this_calculation": ["The learned potential PET-MAD, first guess at the structure, which DFT may not use (48 atoms): 22 s on 4 vCPUs (AMD EPYC).", "VASP, SCAN single point, 2 runs (48 atoms): 20 min (9 k-points, spin-polarised, light settings) and 25 min (18 k-points) on 16 vCPUs (AMD EPYC).", "The learned potential PET-OMat, finite-difference Hessian to precondition DFT's relaxation (48 atoms): 13 s on 4 vCPUs (AMD EPYC).", "VASP, SCAN relaxation (48 atoms, 9 k-points, 5 steps): 32 min on 16 vCPUs (AMD EPYC).", "VASP, SCAN single point with band energies (48 atoms, 16 k-points, bands at 38 k-points): 80 min on 16 vCPUs (AMD EPYC).", "Together these used 42 vCPU-hours."]}}